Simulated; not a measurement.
{"formula": "Ba2ZnIn3Sn4", "space_group": "P-4m2", "property": "plasma frequency and Fermi velocity", "method": {"name": "r²SCAN", "program": "The DFT code and BoltzTraP2 26.3.1", "known_error": "In our tests on 28 metals, its plasma frequencies missed the measured ones by 13% in the median and were mostly too high, most of all in the magnets Fe and FeSn, at 1.7 and 2.6 times the measured."}, "notes": ["BoltzTraP2 interpolated the bands from 455 irreducible k-points. The sums over the Fermi surface are at 300 K, without spin–orbit coupling. The plasma frequency is Drude's, unscreened. All electrons are taken to have one mean free path λ, which isn't calculated. Correlations that make electrons heavier are left out.", "The remaining notes are on the crystal's structure and ground state.", "r²SCAN puts grey tin, the reference for Sn, about 0.1 eV per atom too far below white tin, the metal (against the real difference in Mehl et al., arXiv:2010.07168). So a metal's formation energy can be about 0.1 eV too high for each Sn atom, as our fit to measured intermetallics also finds, with a wide scatter. That changes its energy above the hull only where elemental Sn is a competing phase."], "values": {"plasma_frequency_eV": 4.53, "rms_fermi_velocity_1e5_m_per_s": 9.83, "resistivity_times_mean_free_path_1e-16_ohm_m2": 26.5, "lowest_plasma_frequency_eV": 1.08, "highest_plasma_frequency_eV": 5.49, "resistivity_times_mean_free_path_along_best_axis_1e-16_ohm_m2": 18.5, "resistivity_times_mean_free_path_along_worst_axis_1e-16_ohm_m2": 186}, "structure": {"cell": {"a": 5.245, "c": 11.028}, "sites": [["Ba", "2g", 0, 0.5, 0.2441], ["Zn", "1a", 0, 0, 0], ["In", "1b", 0.5, 0.5, 0], ["In", "2g", 0, 0.5, 0.6262], ["Sn", "1c", 0.5, 0.5, 0.5], ["Sn", "1d", 0, 0, 0.5], ["Sn", "2g", 0, 0.5, 0.8834]], "relaxed_in": "r²SCAN", "starting_structure": "a calculated one from the Alexandria database"}, "ground_state": {"method": "r²SCAN", "program": "dft", "energy_above_hull_meV_per_atom": 41, "magnetic_order": "none"}, "notes_on_the_results": {"notes": ["The plasma frequency is 5.49 eV in the ab plane and 1.08 along c, with a root mean square of 4.53. On their own k-mesh, these sums have 0.25 states per eV and atom at the Fermi level.", "The resistivity times λ is 18.5 × 10⁻¹⁶ Ω m² in the ab plane and 186 along c, with a harmonic mean of 26.5."]}, "run_times": {"this_property": ["r²SCAN single point with band energies (10 atoms, 144 k-points, bands at 40 k-points): 29 s on 4 vCPUs (AMD EPYC).", "r²SCAN single point with band energies, 6 runs (10 atoms, 144 k-points): from 11 s (bands at 75 k-points) to 65 s (bands at 320 k-points) on 16 vCPUs (AMD EPYC), summing to 3.7 min.", "BoltzTraP2, band interpolation and Boltzmann transport, 4 runs (10 atoms): from 6 s (5 bands, 40 irreducible k-points) to 11 s (8 bands, 455 irreducible k-points) on 4 vCPUs (AMD EPYC), summing to 32 s.", "Together these used 63 vCPU-minutes."]}}